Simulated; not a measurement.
{"formula": "SrIrIn5", "space_group": "P4/mmm", "property": "surface energy and work function", "of": {"face": "(1 0 0)", "termination": "half a plane of In, with SrIrIn2 at 2.36 Å beneath it as cut"}, "method": {"name": "r²SCAN on a slab", "program": "dft", "known_error": "In our r²SCAN tests, work functions were 0.2 eV too low on average and up to 0.7 (37 faces of 16 crystals), and five elements' mean surface energies within 21% of measurement; compounds' are untested."}, "notes": ["The surface stress is rough: in our test on one face of a metal, it went from 0.8 to 1.9 N/m with the mesh and the thickness.", "The cut leaves half of one plane on each side, and a face that ends in a whole plane can have very different values.", "The cut breaks 19.3 In–In (2.94 to 3.34 Å), 11.0 Sr–In (3.34 Å) and 5.5 Ir–In (2.78 Å) bonds per nm², for the two new faces together.", "The slab is bare and stoichiometric. A learned potential (PET-OMat) chose its cut and starting positions, from which r²SCAN relaxed it. A reconstruction may have been missed, and no other thickness was tried.", "The values leave out spin–orbit coupling."], "structure": {"cell": {"a": 4.728, "c": 7.658}, "sites": [["Sr", "1a", 0, 0, 0], ["Ir", "1b", 0, 0, 0.5], ["In", "1c", 0.5, 0.5, 0], ["In", "4i", 0, 0.5, 0.3078]], "relaxed_in": "r²SCAN", "starting_structure": "a calculated one from the Alexandria database", "slab": {"atoms": 42, "thickness_A": 14.2, "surface_cell": {"a": 4.73, "b": 15.32, "gamma": 90.0}}}, "values": {"surface_energy_J_per_m2": 0.84, "work_function_eV": 3.77, "tensile_surface_stress_averaged_over_directions_N_per_m": 0.9, "outer_atoms_move_out_from_slab_middle_A": {"In": -0.04}}, "ground_state": {"method": "r²SCAN", "program": "dft", "energy_above_hull_meV_per_atom": 28, "magnetic_order": "none"}, "notes_on_the_results": {"notes": ["Another cut of this face gives 0.82 J/m², as the mean of its two sides."]}, "run_times": {"this_property": ["The learned potential PET-OMat, first guess at the structure, which DFT may not use (7 atoms): 12 s on 4 vCPUs (AMD EPYC).", "The learned potential PET-OMat, screening and relaxations of candidate slabs, 3 runs (at most 112 atoms): from 78 s (1 face) to 5.7 min (13 faces) on 16 vCPUs (AMD EPYC), summing to 8.3 min.", "r²SCAN relaxation in a fixed cell, 5 runs (cell with vacuum): from 35 s (14 atoms, 64 k-points, 4 steps) to 4.0 min (56 atoms, 20 k-points, 7 steps) on 16 vCPUs (Intel Xeon), summing to 8.8 min.", "r²SCAN single point, 4 runs: from 26 s (7 atoms, 1,296 k-points) to 1.7 min (7 atoms, 1,428 k-points) on 4 vCPUs (Intel Xeon), summing to 4.3 min.", "r²SCAN single point, 6 runs: from 31 s (14 atoms, 672 k-points) to 2.4 min (56 atoms, 42 k-points, cell with vacuum) on 16 vCPUs (Intel Xeon), summing to 8.1 min.", "Together these used 7.0 vCPU-hours.", "These runs were for 5 cuts of its faces together."]}}